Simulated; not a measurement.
{"formula": "CrMoO4", "space_group": "I4_1md", "property": "refractive index and optical absorption", "method": {"name": "r²SCAN+U by independent particles, moved to HSE06's gap, without excitons, local fields, phonons or spin–orbit coupling", "program": "dft", "known_error": "We have no test on magnets, and in our tests on 54 other crystals with direct gaps over 1.2 eV, it missed the refractive index measured below the gap by 3% on average."}, "notes": ["In a magnet one shift for all transitions is crude, and those within an ion's own shell, which colour many such crystals, are missing.", "The onsets share the error of HSE06's gap. In our tests on 44 magnetic insulators of 3d metals, HSE06 missed the measured gap, mostly an edge of absorption, by 0.7 eV on average, and was usually too wide.", "Coordinates of k are in the reciprocal axes of the conventional cell.", "The remaining notes are on the crystal's structure and ground state.", "The gap in r²SCAN+U may be too narrow, but a U on Mo or W can also open a gap in a crystal that is really a metal.", "r²SCAN+U can choose the wrong magnetic order, or give one to a crystal that really has none."], "caution": "Some of these results are doubtful; see the notes after them.", "values": {"refractive_index_at_long_wavelengths": 2.71, "electronic_permittivity": 7.32, "refractive_index_at_589_nm": 3.14, "refractive_index_at_589_nm_by_polarisation": {"across c": 3.13, "along c": 3.18}, "birefringence_at_long_wavelengths": 0.068, "birefringence_at_589_nm": 0.043, "abbe_number": null, "onset_of_direct_absorption_at_1_per_μm_eV": 1.88, "onset_above_band_gap_eV": 0.26, "onset_of_direct_absorption_at_10_per_μm_eV": 1.99, "direct_absorption_at_589_nm_per_μm": 11, "efficiency_of_an_ideal_solar_cell_0.5_μm_thick_by_direct_absorption_percent": 21.3}, "structure": {"cell": {"a": 6.424, "c": 6.166}, "sites": [["Cr", "4a", 0, 0, 0], ["Mo", "4a", 0, 0, 0.485], ["O", "8b", 0, 0.193, 0.2477], ["O", "8b", 0, 0.2039, 0.7603]], "relaxed_in": "r²SCAN+U (U = 1 eV on Cr and 2.7 eV on Mo)", "starting_structure": "a calculated one from the Alexandria database"}, "ground_state": {"method": "r²SCAN+U", "program": "dft", "energy_above_hull_meV_per_atom": 0, "magnetic_order": "ferromagnetic"}, "notes_on_the_results": {"notes": ["Every transition is moved up by 0.55 eV, which makes the least direct gap 1.84 eV, as in HSE06. The band gap in HSE06 is 1.61 eV, and without phonons nothing is absorbed between the two.", "The transition across r²SCAN+U's least direct gap, at a point near k = (0.33, 0.33, 0), is forbidden or nearly so: its Kane energy 2|p|²/m is under 0.01 eV. The first transition at that point whose mean Kane energy is 1 eV or more lies 1.96 eV higher.", "The polarisations' onsets lie close together: their spread, from where one reaches 1 per μm to where all do, is 0.07 eV.", "Up to 9 eV, the mean ε₂, smoothed, has peaks of 5.8 at 2.9 eV, 7.1 at 4.8 eV and 5.7 at 7.5 eV.", "Light of 589 nm lies above the direct gap, so the index there is the real part of a complex one, which we haven't tested and which can change fast with the wavelength. The mean index doesn't rise from 656 nm to 486, where it is 3.35 and 3.06, so it has no Abbe number.", "Sunlight (AM1.5G) offers 25.0 mA/cm² above the band gap of 1.61 eV, of which a film 500 nm thick on a mirror, with no reflection at its front, absorbs 17.7 by direct transitions. With only the radiative loss of a perfect absorber with that gap, a film's efficiency would be 21.3%.", "HSE06 can hold up moments and open a false gap in a compound of a 4d or 5d metal that is really a metal, as many ruthenates and molybdates are."]}, "run_times": {"this_property": ["HSE06 single point with band energies (12 atoms, 4×4×4 k-mesh, bands at 4 k-points, spin-polarised): 42 s on 16 vCPUs (AMD EPYC).", "r²SCAN+U single point with independent-particle optics, 2 runs (12 atoms, 7×7×7 k-mesh, spin-polarised): 65 s (1 k-point for the optics, 36 empty bands) and 6.7 min (51 empty bands) on 4 vCPUs (AMD EPYC).", "Together these used 42 vCPU-minutes."]}}